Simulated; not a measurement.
{"formula": "Cu4Se3", "space_group": "Fd-3m", "property": "electric field gradients and quadrupole couplings", "method": {"name": "r²SCAN", "program": "dft", "known_error": "In our tests on 74 crystals, 83 quadrupole couplings of various elements lay typically 10% from the measured ones, and within 25% four times in five, though small ones can be far off."}, "notes": ["The gradients are for atoms at rest. Vzz is the tensor's principal value of largest size. A coupling is the size of eQVzz/h, for the isotope's tabulated quadrupole moment Q (Stone, IAEA, INDC(NDS)-0833, 2021). A site's number counts its element's sites in the structure's order."], "caution": "Some of these results are doubtful; see the notes after them.", "values": {"sites": {"Cu": {"Vzz_1e21_V_per_m2": -2.53, "asymmetry": 0.0, "Vzz_axis": "along ⟨111⟩ (towards a neighbouring Se)", "isotope": "63Cu", "quadrupole_coupling_size_MHz": 13.4, "highest_NQR_line_MHz": 6.72}, "Se1": {"Vzz_1e21_V_per_m2": 0.0}, "Se2": {"Vzz_1e21_V_per_m2": 16.4, "asymmetry": 0.0}}}, "structure": {"origin_choice": 2, "cell": {"a": 10.167}, "sites": [["Cu", "32e", 0.2584, 0.2584, 0.2584], ["Se", "8a", 0.125, 0.125, 0.125], ["Se", "16d", 0.5, 0.5, 0.5]], "relaxed_in": "r²SCAN", "starting_structure": "a calculated one from the Alexandria database"}, "ground_state": {"method": "r²SCAN", "program": "dft", "energy_above_hull_meV_per_atom": 84, "magnetic_order": "none"}, "notes_on_the_results": {"notes": ["Among the atoms of Cu, Vzz lies along 4 different directions.", "By Löwdin's projections, Cu's d orbitals hold 9.73 electrons, and dxy + dx²−y² − (dxz + dyz)/2 − dz² is +0.06, with z along the axis of Vzz. These counts move charge from anions to cations, so they compare only between sites with like neighbours, and to about 0.03 electron. A positive imbalance makes Vzz more positive, but uneven p orbitals, which aren't counted, often outweigh it.", "At Se2, a coarser mesh of k-points may change the gradient by up to a quarter, or by 0.04 × 10²¹ V/m² where it is small."]}, "run_times": {"this_property": ["r²SCAN single point with electric field gradients, 2 runs (14 atoms): 12 s (7×7×7 k-mesh) and 34 s (9×9×9 k-mesh) on 4 vCPUs.", "r²SCAN single point (14 atoms, 7×7×7 k-mesh): 29 s on 4 vCPUs (Intel Xeon).", "Together these used 5.0 vCPU-minutes."]}}